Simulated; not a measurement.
{"formula": "HfGa2", "space_group": "Cmmm", "property": "Bader charges", "method": {"name": "r²SCAN, with Bader's analysis of the density", "program": "our DFT code", "known_error": "In our tests on over 100 crystals, our DFT code's and VASP's mean charges of an element differed by 0.01 e in the median, and by about 0.3 e at most, in perchlorates, where our DFT code's match a calculation with all the electrons."}, "notes": ["Sites are numbered by element in the order of the structure's list, and are given only where an element's atoms differ by 0.05 e or more.", "A Bader charge is not an oxidation state: in a salt it's usually smaller, and in an alloy it also counts how the atoms share the space.", "Our own script averages the atoms' charges, and gives any maximum of the density on a bond between two like atoms of a non-metal or metalloid to those atoms.", "Electrons between the atoms, as in an electride, count as an atom's unless the density has a maximum there.", "The values leave out spin–orbit coupling."], "structure": {"cell": {"a": 3.946, "b": 12.768, "c": 4.1}, "sites": [["Hf", "4i", 0, 0.3496, 0], ["Ga", "2a", 0, 0, 0], ["Ga", "2c", 0.5, 0, 0.5], ["Ga", "4j", 0, 0.1785, 0.5]], "relaxed_in": "r²SCAN", "starting_structure": "a calculated one from the Alexandria database"}, "values": {"mean_charges_e": {"Hf": 1.24, "Ga": -0.62}, "charges_of_unlike_sites_e": {"Ga1": -0.54, "Ga2": -0.51, "Ga3": -0.72}, "mean_basin_volumes_Å3": {"Hf": 15.2, "Ga": 18.2}}, "ground_state": {"method": "r²SCAN", "program": "our DFT code", "energy_above_hull_meV_per_atom": 0, "magnetic_order": "none"}, "run_times": {"this_property": ["Our DFT code, r²SCAN single point with Bader charges (6 atoms, 864 k-points): 18 s on 4 vCPUs (AMD EPYC)."]}}